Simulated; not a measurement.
{"formula": "Bi4Se3S3", "space_group": "Pmc2_1", "property": "band gap", "method": {"name": "HSE06, without phonons or spin–orbit coupling, but for the values that name the coupling", "program": "dft", "known_error": "In our tests on 56 compounds of Tl, Pb or Bi, HSE06 without spin–orbit coupling missed the measured gap by 0.5 eV on average, and was usually too wide."}, "notes": ["HSE06's band edges were sought on its k-mesh, at points where the ground state's bands lie at or near their edges, and where its own levels pointed to a narrower gap. So a place that symmetry doesn't fix is usually taken from those bands, and is only rough.", "The change that spin–orbit coupling makes to the gap is from HSE06 made self-consistent with it.", "In our tests on 16 gaps under 4 eV, HSE06 with the coupling was 0.2 eV narrower than measured on average, and it can be 1 eV narrower in an ionic crystal.", "Coordinates of k are in the reciprocal axes of the conventional cell."], "values": {"band_gap_eV": 1.68, "gap_type": "direct", "valence_top_at": "near k = (0, 0.18, 0)", "conduction_bottom_at": "near k = (0, 0.18, 0)", "least_direct_gap_eV": 1.68, "band_gap_with_spin_orbit_eV": 1.11, "gap_type_with_spin_orbit": "indirect, but nearly direct", "least_direct_gap_with_spin_orbit_eV": 1.12}, "structure": {"cell": {"a": 4.062, "b": 11.312, "c": 11.572}, "sites": [["Bi", "2a", 0, 0.0877, 0], ["Bi", "2a", 0, 0.2911, 0.3265], ["Bi", "2b", 0.5, 0.2114, 0.6505], ["Bi", "2b", 0.5, 0.4215, 0.9702], ["Se", "2a", 0, 0.0469, 0.7099], ["Se", "2a", 0, 0.3846, 0.5433], ["Se", "2b", 0.5, 0.1177, 0.4337], ["S", "2a", 0, 0.3075, 0.8651], ["S", "2b", 0.5, 0.1991, 0.1063], ["S", "2b", 0.5, 0.4456, 0.2738]], "relaxed_in": "r²SCAN+rVV10", "starting_structure": "a calculated one from the Materials Project"}, "ground_state": {"method": "r²SCAN+rVV10", "program": "dft", "energy_above_hull_meV_per_atom": 11, "band_gap_eV": 1.38, "band_gap_with_spin_orbit_eV": 0.87, "magnetic_order": "none"}, "run_times": {"this_property": ["HSE06 single point with band energies (20 atoms, 32 k-points, bands at 3 k-points): 68 s on 32 vCPUs (AMD EPYC).", "HSE06 single point with band energies (20 atoms, 6 k-points, bands at 3 k-points): 35 s on 16 vCPUs (AMD EPYC).", "HSE06+SOC single point with band energies (20 atoms, 6 k-points, bands at 3 k-points): 2.6 min on 32 vCPUs (AMD EPYC).", "Together these used 2.1 vCPU-hours."]}}